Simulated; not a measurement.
{"series": "O on Te's site in different crystals", "what_changes": "the host, in order of its band gap", "about": "These values are gathered from the members' own records, and the series may have further members that aren't given here. A pair of members is compared in the methods that have both. The methods disagree on it if two put it in opposite orders, each by more than any stated margin, and it's otherwise too close to tell if one is within that margin. Signs are counted likewise. A percentage is null where the mean size is within the margin. Agreement between methods doesn't show that they're right.", "quantities": [{"quantity": "the donor level, at which it stops being positive, in eV below the conduction-band bottom", "methods_and_checks": ["Each member is one guest atom in a supercell at one k-point, corrected for the cell's size, and usually by a larger cell in r²SCAN, which in narrow gaps has four. With VASP its structures were searched for in PBEsol and relaxed in r²SCAN, with rVV10 where that is named. The hybrids HSE06 and DD-RSH-CAM, in our DFT code, start mainly from those and from each other's, and r²SCAN's levels are set against HSE06's band edges, so the three aren't independent. Spin–orbit coupling is left out. Where an element has several sites, members may be on different ones. A value that isn't settled is left out, and the members' own records have further doubts. On 104 measured levels r²SCAN was 14% of the gap off on average, which passed our mark. It missed on 3d metals on a site and in Ge. On 105 measured levels HSE06 was 13% of the gap off on average, which passed our mark. It missed on 3d metals on a site, on interstitials and in Ge. On 98 measured levels DD-RSH-CAM was 16% of the gap off on average, which passed our mark. It missed on 3d metals on a site, on interstitials, in Ge, on single acceptors, on interstitial hydrogen and on 3d metals. The tests of the method as it's run here weren't blind: the calculation, and our rules for which values count, were refined after results on those cases had been seen, though nothing was fitted to them. In earlier blind tests against measurement, all three passed our mark on hydrogen and missed it on single donors, and r²SCAN passed it on 3d metals and missed it on single acceptors. A level in the gap is never negative, so the tally of signs says nothing here."], "members": [{"member": "Sb2Te3 (R-3m)", "note": "None was found in each method."}, {"member": "Te (P3_121)", "note": "None was found in each method."}, {"member": "BiSbTe3 (P2/m)", "note": "None was found in each method."}, {"member": "As2Te3 (C2/m)", "note": "None is counted, though there may be one, in r²SCAN+rVV10. It isn't settled in HSE06 and DD-RSH-CAM."}, {"member": "Bi3SbTe6 (R-3m)", "note": "None was found in each method."}, {"member": "Bi2Te3 (R-3m)", "note": "It is (+2/0) in HSE06. None was found in r²SCAN+rVV10 and DD-RSH-CAM.", "HSE06": 0.86}, {"member": "MoTe2 (P6_3/mmc)", "note": "None was found in r²SCAN+rVV10. None is counted, though there may be one, in HSE06. It isn't settled in DD-RSH-CAM."}, {"member": "CdTe (F-43m)", "note": "None was found in each method."}, {"member": "ZnTe (F-43m)", "note": "None was found in r²SCAN+rVV10 and DD-RSH-CAM. None is counted, though there may be one, in HSE06."}, {"member": "Mg3CdTe4 (P-43m)", "note": "It rests on a trapped carrier's orbital in r²SCAN+rVV10. None was found in HSE06.", "r²SCAN+rVV10": 2.67, "DD-RSH-CAM": 3.24}]}, {"quantity": "the acceptor level, at which it turns negative, in eV above the valence-band top", "methods_and_checks": ["Each member is one guest atom in a supercell at one k-point, corrected for the cell's size, and usually by a larger cell in r²SCAN, which in narrow gaps has four. With VASP its structures were searched for in PBEsol and relaxed in r²SCAN, with rVV10 where that is named. The hybrids HSE06 and DD-RSH-CAM, in our DFT code, start mainly from those and from each other's, and r²SCAN's levels are set against HSE06's band edges, so the three aren't independent. Spin–orbit coupling is left out. Where an element has several sites, members may be on different ones. A value that isn't settled is left out, and the members' own records have further doubts. On 104 measured levels r²SCAN was 14% of the gap off on average, which passed our mark. It missed on 3d metals on a site and in Ge. On 105 measured levels HSE06 was 13% of the gap off on average, which passed our mark. It missed on 3d metals on a site, on interstitials and in Ge. On 98 measured levels DD-RSH-CAM was 16% of the gap off on average, which passed our mark. It missed on 3d metals on a site, on interstitials, in Ge, on single acceptors, on interstitial hydrogen and on 3d metals. The tests of the method as it's run here weren't blind: the calculation, and our rules for which values count, were refined after results on those cases had been seen, though nothing was fitted to them. In earlier blind tests against measurement, all three passed our mark on hydrogen and missed it on single donors, and r²SCAN passed it on 3d metals and missed it on single acceptors. A level in the gap is never negative, so the tally of signs says nothing here."], "members": [{"member": "Sb2Te3 (R-3m)", "note": "None was found in each method."}, {"member": "Te (P3_121)", "note": "It is (0/−2) in each method.", "r²SCAN+rVV10": 0.46, "HSE06": 0.51, "DD-RSH-CAM": 0.36}, {"member": "BiSbTe3 (P2/m)", "note": "None was found in each method."}, {"member": "As2Te3 (C2/m)", "note": "It is (0/−2) in r²SCAN+rVV10. It isn't settled in HSE06 and DD-RSH-CAM.", "r²SCAN+rVV10": 0.63}, {"member": "Bi3SbTe6 (R-3m)", "note": "None was found in each method."}, {"member": "Bi2Te3 (R-3m)", "note": "None was found in each method."}, {"member": "MoTe2 (P6_3/mmc)", "note": "None was found in r²SCAN+rVV10. None is counted, though there may be one, in HSE06. It isn't settled in DD-RSH-CAM."}, {"member": "CdTe (F-43m)", "note": "None was found in r²SCAN+rVV10 and HSE06.", "DD-RSH-CAM": 1.96}, {"member": "ZnTe (F-43m)", "note": "It is (0/−2) in HSE06.", "r²SCAN+rVV10": 1.73, "HSE06": 1.91, "DD-RSH-CAM": 1.96}, {"member": "Mg3CdTe4 (P-43m)", "r²SCAN+rVV10": 2.5, "HSE06": 2.61, "DD-RSH-CAM": 2.94}], "agreement": {"margin": 0.05, "all methods": {"on_each_member's_sign": {"agree": 3, "disagree": 0}, "on_each_pair's_order": {"agree": 3, "disagree": 0}}, "DD-RSH-CAM against r²SCAN+rVV10": {"on_each_member's_sign": {"agree": 3, "disagree": 0}, "on_each_pair's_order": {"agree": 3, "disagree": 0}, "mean_difference": 0.19, "mean_absolute_difference_as_percent_of_the_mean_size": 16.4, "mean_absolute_difference_in_changes_between_members_as_percent_of_their_mean_size": 26.5}, "HSE06 against r²SCAN+rVV10": {"on_each_member's_sign": {"agree": 3, "disagree": 0}, "on_each_pair's_order": {"agree": 3, "disagree": 0}, "mean_difference": 0.113, "mean_absolute_difference_as_percent_of_the_mean_size": 7.2, "mean_absolute_difference_in_changes_between_members_as_percent_of_their_mean_size": 6.4}}}, {"quantity": "formation energy from the elements at 0 K, with the Fermi level in mid-gap, in eV", "methods_and_checks": ["The guest comes from its element at 0 K, and any atom that it replaces returns to its own, so no compound limits their chemical potentials. The Fermi level is in the middle of HSE06's gap, and each method has its own lowest charge there. The elements have r²SCAN's structures and magnetic orders in each method, but for weak moments and moves worth under 0.05 eV, and any change that r²SCAN found in a larger supercell is added in each. Unless it's noted otherwise, the r²SCAN and rev-vdW-DF2 values are VASP's, shifted by our DFT code's difference from it on single points in r²SCAN. The HSE06 value comes from the same code and supercells as its levels, with no dispersion forces. The rev-vdW-DF2 value comes from single points in VASP on r²SCAN's structures and spins, at each charge within 0.5 eV of the lowest in r²SCAN. HSE06's and rev-vdW-DF2's formation energies haven't been checked against measurements."], "members": [{"member": "Sb2Te3 (R-3m)", "r²SCAN+rVV10": -0.8, "HSE06": -0.73, "rev-vdW-DF2": -0.88}, {"member": "Te (P3_121)", "r²SCAN+rVV10": -0.11, "HSE06": 0.07, "rev-vdW-DF2": -0.24}, {"member": "BiSbTe3 (P2/m)", "r²SCAN+rVV10": -0.69, "HSE06": -0.54, "rev-vdW-DF2": -0.84}, {"member": "As2Te3 (C2/m)", "r²SCAN+rVV10": -1.09, "rev-vdW-DF2": -1.13}, {"member": "Bi3SbTe6 (R-3m)", "r²SCAN+rVV10": -0.61, "HSE06": -0.41, "rev-vdW-DF2": -0.73}, {"member": "Bi2Te3 (R-3m)", "r²SCAN+rVV10": -0.54, "HSE06": -0.31, "rev-vdW-DF2": -0.68}, {"member": "MoTe2 (P6_3/mmc)", "r²SCAN+rVV10": -1.61, "HSE06": -1.18, "rev-vdW-DF2": -1.64}, {"member": "CdTe (F-43m)", "r²SCAN+rVV10": -0.29, "HSE06": 0.08, "rev-vdW-DF2": -0.66}, {"member": "ZnTe (F-43m)", "r²SCAN+rVV10": -0.43, "HSE06": -0.39, "rev-vdW-DF2": -0.82}, {"member": "Mg3CdTe4 (P-43m)", "r²SCAN+rVV10": -1.75, "HSE06": -1.53, "rev-vdW-DF2": -2.14}], "agreement": {"margin": 0.1, "all methods": {"on_each_member's_sign": {"agree": 8, "disagree": 0, "too_close_to_tell": 2}, "on_each_pair's_order": {"agree": 35, "disagree": 1, "too_close_to_tell": 9}}, "rev-vdW-DF2 against r²SCAN+rVV10": {"on_each_member's_sign": {"agree": 10, "disagree": 0}, "on_each_pair's_order": {"agree": 36, "disagree": 1, "too_close_to_tell": 8}, "mean_difference": -0.184, "mean_absolute_difference_as_percent_of_the_mean_size": 23.2, "mean_absolute_difference_in_changes_between_members_as_percent_of_their_mean_size": 25.7}, "HSE06 against r²SCAN+rVV10": {"on_each_member's_sign": {"agree": 7, "disagree": 0, "too_close_to_tell": 2}, "on_each_pair's_order": {"agree": 31, "disagree": 0, "too_close_to_tell": 5}, "mean_difference": 0.21, "mean_absolute_difference_as_percent_of_the_mean_size": 27.7, "mean_absolute_difference_in_changes_between_members_as_percent_of_their_mean_size": 23.3}}}]}